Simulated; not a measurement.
{"material": "amorphous SiO₂/largely crystalline HfO₂ with an oxide layer of 75% La and 25% B", "family": "dipole layers between amorphous silica and largely crystalline hafnia", "design": {"dopant": "B", "codopant": "La", "share": 75}, "added_cations_1e14_per_cm2": {"B": 1.81, "La": 5.44}, "method": "Learned potentials made this structure. NEP89 quenched the two films, and PET-MAD relaxed them, and then, with every mass set to 25 u, melted the middle of the stack at 5000 K, held it at 3200 K for 4.5 ps, cooled it to 1400 K in 9 ps and then to 100 K, and relaxed it. r²SCAN at 500 eV (PAW, Γ point, dipole correction) then relaxed it for up to 12 steps, towards 0.12 eV/Å. Atoms tagged 0 stayed where the potentials put them, and those tagged 2 moved as one body. The undoped stacks' and crystalline oxides' values were calculated beforehand in the DFT code, with the same PAW files. A threshold shift is the vacuum step of a blank, which is the same stack with a layer of HfO₂, less this stack's.", "check_against_measurements": "This method missed its check: for six elements, differences between mean shifts were 0.32 V off, where 0.25 was allowed and predicting no change gives 0.44. That supports a large change's direction, and not its size. The other quantities are unchecked.", "limits": "There is no silicon channel, gate metal or fixed charge, and the layer was put at the interface by hand. The potentials have no explicit long-range electrostatics. PET-MAD's energies favour large dipoles more than r²SCAN's do, so it probably exaggerates differences between layers. The slab's free faces can set its gap. The melt's height is fixed by an assumed volume for each oxide, which the added thickness mostly repeats.", "note": "This is one small glass. Its step scatters from glass to glass by 0.6 to 1.2 V, depending on the layer, so only the mean of many is a prediction. A state's shares are as the DFT code divides it among the atoms, and another division would give other shares.", "zero_of_the_shifts": "The blank only adds HfO₂ to HfO₂, which should shift nothing, yet its vacuum step lies 0.26 ± 0.05 V from that of the stack with no layer, for an unknown cause. So the zero of these shifts is unsure by about that much, and those from the blank were mostly more negative than the measured ones.", "threshold_shift_of_all_cells_V": {"mean": -0.609, "standard_error": 0.068, "cells": 127, "mean_from_the_stack_with_no_layer": -0.345}, "r2SCAN": {"vacuum_step_hafnia_less_silica_eV": 0.663, "slab_gap_eV": 3.337, "highest_filled_state_shares": {"O": 0.96, "Si": 0.0, "Hf": 0.04, "La": 0.0, "B": 0.0}, "lowest_empty_state_shares": {"O": 0.66, "Si": 0.26, "Hf": 0.01, "La": 0.07, "B": 0.0}, "threshold_shift_V": -2.234, "largest_force_left_eV_per_angstrom": 0.09, "dopants": {"B": {"effective_coordination_number": 2.98, "oxygen_bond_angstrom": 1.373, "share_of_its_oxygens_on_Si": 0.0, "share_of_its_oxygens_on_Hf": 1.0}, "La": {"effective_coordination_number": 5.36, "oxygen_bond_angstrom": 2.445, "share_of_its_oxygens_on_Si": 0.29, "share_of_its_oxygens_on_Hf": 0.68}}, "Si_O_Si_bridges": 43, "oxygens_on_one_Si": 9, "O_O_bonds": 0}, "structure_from_the_learned_potentials": {"cell_angstrom": [10.5, 10.5, 29.0], "elements": "O Si Si O O Si Si O O Si O O O O O O Si Si O O O O O Si O O O O O Si O O Si Si Si O O O O O Si O Si O O Si O Si O O O O O O Si Si Si O Si O Si O O O O O Si Si Si O O O O O O O Hf O O Hf Hf O Hf O Hf O O Hf O O O Hf O O Hf O Hf O O Hf O O O O Hf O O O Hf Hf O O O Hf O Hf O Hf O O O Hf O Hf O Hf O O O Hf O O Hf O O Hf O Hf O O O Hf O O O La B O La O O La O La O La O La O O O O B O", "tags": "01110110100100100000110011110000010110001101001101000110001101001101100012212112121121211212222111121122221221122221211121122112121112212211212211111111111111111111", "positions_angstrom": [[3.617, 1.126, 7.241], [0.081, 0.438, 11.766], [9.868, 3.135, 12.254], [7.701, 1.043, 9.841], [2.63, 7.328, 5.414], [6.716, 4.942, 11.007], [2.093, 3.569, 10.808], [6.095, 4.151, 5.651], [8.931, 7.681, 13.114], [1.507, 3.139, 6.037], [9.418, 0.23, 5.868], [1.943, 7.826, 9.98], [2.141, 4.634, 5.798], [0.182, 6.115, 5.86], [6.29, 3.272, 10.122], [10.441, 2.784, 5.705], [6.279, 2.517, 5.842], [1.749, 6.162, 6.19], [7.219, 9.412, 6.72], [8.988, 1.961, 7.791], [5.08, 7.182, 13.289], [10.162, 1.641, 12.85], [2.459, 2.173, 5.14], [8.832, 9.543, 6.821], [6.264, 4.559, 12.444], [4.745, 8.395, 10.957], [8.447, 7.847, 10.492], [2.234, 5.072, 10.204], [9.32, 8.074, 6.425], [2.61, 7.685, 8.51], [4.846, 8.746, 6.181], [6.202, 2.205, 7.44], [6.778, 5.261, 6.642], [8.382, 8.6, 11.926], [9.443, 6.507, 6.796], [10.299, 0.943, 10.19], [6.196, 1.397, 12.089], [1.699, 2.822, 7.632], [9.465, 6.393, 8.428], [7.808, 2.2, 5.39], [1.655, 6.462, 10.901], [5.821, 6.084, 10.34], [3.26, 8.761, 5.958], [0.038, 6.332, 10.874], [5.09, 1.649, 5.125], [9.194, 1.832, 6.166], [2.651, 2.236, 9.881], [5.311, 8.535, 12.5], [9.324, 9.931, 8.319], [8.224, 5.237, 10.516], [3.969, 6.852, 8.824], [2.619, 8.9, 7.435], [6.53, 4.688, 8.142], [2.238, 6.592, 12.387], [7.149, 2.032, 10.993], [3.077, 2.262, 8.268], [6.088, 8.315, 7.087], [6.265, 6.781, 6.597], [9.189, 6.46, 10.027], [1.555, 0.002, 12.169], [3.602, 1.123, 5.61], [2.985, 3.462, 12.138], [8.343, 5.433, 6.297], [1.749, 6.509, 7.798], [4.43, 9.674, 13.243], [6.872, 9.071, 12.318], [5.746, 3.326, 8.519], [9.135, 0.876, 9.048], [5.16, 7.419, 9.752], [5.972, 8.356, 8.72], [3.092, 10.142, 5.107], [4.138, 3.494, 8.368], [0.423, 7.058, 15.042], [0.338, 7.825, 21.869], [0.387, 9.576, 23.824], [4.553, 2.717, 14.312], [1.753, 9.574, 22.349], [9.829, 4.22, 13.422], [4.208, 4.776, 19.235], [7.002, 2.568, 22.368], [0.651, 7.827, 19.734], [5.591, 0.823, 21.879], [8.081, 0.735, 19.682], [1.621, 2.719, 20.162], [9.594, 4.319, 23.46], [7.045, 9.513, 20.245], [8.446, 9.572, 23.889], [5.234, 2.626, 16.211], [5.171, 2.645, 18.322], [8.113, 4.318, 22.081], [9.711, 4.264, 16.669], [7.002, 6.069, 22.367], [3.189, 9.573, 23.883], [8.448, 6.072, 23.889], [1.753, 2.574, 22.346], [4.433, 9.031, 17.416], [9.085, 8.002, 15.016], [1.989, 9.814, 15.945], [1.758, 4.235, 15.311], [7.005, 9.57, 22.363], [5.634, 0.659, 15.763], [2.729, 1.024, 18.715], [5.632, 2.568, 23.84], [5.586, 4.317, 21.881], [1.752, 6.075, 22.349], [2.868, 7.825, 22.065], [1.767, 9.554, 20.126], [8.116, 7.82, 22.076], [9.592, 7.821, 23.459], [6.093, 4.13, 19.67], [1.342, 6.068, 20.215], [5.588, 7.814, 21.88], [8.446, 2.568, 23.893], [9.594, 0.821, 23.458], [5.633, 6.066, 23.84], [2.651, 9.695, 17.916], [0.336, 4.323, 21.868], [3.174, 3.033, 18.786], [7.437, 9.223, 15.278], [9.638, 2.05, 19.319], [0.389, 2.574, 23.825], [10.456, 5.121, 15.076], [7.617, 4.47, 18.404], [4.335, 4.322, 23.461], [5.631, 9.57, 23.83], [7.63, 7.71, 19.57], [9.436, 6.993, 19.116], [2.87, 0.822, 22.063], [7.048, 2.476, 20.293], [4.335, 7.821, 23.461], [6.813, 6.049, 20.256], [8.448, 6.156, 15.46], [0.699, 0.82, 19.662], [2.866, 4.326, 22.065], [0.388, 6.072, 23.826], [6.333, 9.595, 16.922], [0.341, 0.828, 21.867], [4.336, 0.821, 23.46], [9.646, 9.9, 19.831], [7.432, 0.353, 17.881], [8.119, 0.82, 22.073], [7.662, 4.584, 16.464], [3.19, 2.573, 23.876], [3.189, 6.075, 23.88], [3.164, 2.852, 16.667], [10.249, 4.395, 19.358], [2.172, 3.805, 16.514], [8.369, 2.871, 11.63], [4.258, 5.042, 13.701], [6.769, 7.772, 17.816], [0.584, 10.444, 17.652], [4.079, 6.526, 17.513], [7.271, 2.796, 15.611], [3.686, 1.307, 12.72], [9.292, 9.94, 12.006], [7.357, 0.903, 14.217], [0.498, 3.405, 11.127], [2.502, 8.174, 14.118], [3.407, 6.612, 15.44], [5.574, 4.73, 16.264], [10.116, 9.722, 15.529], [1.792, 4.282, 17.764], [0.653, 10.037, 16.336], [2.006, 7.813, 18.181]]}, "structure_after_r2SCAN": {"cell_angstrom": [10.5, 10.5, 29.0], "elements": "O Si Si O O Si Si O O Si O O O O O O Si Si O O O O O Si O O O O O Si O O Si Si Si O O O O O Si O Si O O Si O Si O O O O O O Si Si Si O Si O Si O O O O O Si Si Si O O O O O O O Hf O O Hf Hf O Hf O Hf O O Hf O O O Hf O O Hf O Hf O O Hf O O O O Hf O O O Hf Hf O O O Hf O Hf O Hf O O O Hf O Hf O Hf O O O Hf O O Hf O O Hf O Hf O O O Hf O O O La B O La O O La O La O La O La O O O O B O", "tags": "01110110100100100000110011110000010110001101001101000110001101001101100012212112121121211212222111121122221221122221211121122112121112212211212211111111111111111111", "positions_angstrom": [[3.617, 1.126, 7.241], [0.058, 0.315, 11.706], [9.875, 2.999, 12.19], [7.651, 0.987, 9.766], [2.63, 7.328, 5.414], [6.734, 4.888, 10.989], [2.096, 3.506, 10.799], [6.095, 4.151, 5.651], [8.975, 7.476, 12.991], [1.507, 3.139, 6.037], [9.418, 0.23, 5.868], [1.929, 7.78, 9.973], [2.141, 4.634, 5.798], [0.182, 6.115, 5.86], [6.288, 3.23, 10.105], [10.441, 2.784, 5.705], [6.279, 2.517, 5.842], [1.749, 6.162, 6.19], [7.219, 9.412, 6.72], [8.988, 1.961, 7.791], [5.02, 7.013, 13.258], [10.19, 1.515, 12.788], [2.459, 2.173, 5.14], [8.832, 9.543, 6.821], [6.331, 4.469, 12.424], [4.747, 8.341, 10.957], [8.426, 7.769, 10.428], [2.245, 4.996, 10.163], [9.32, 8.074, 6.425], [2.61, 7.685, 8.51], [4.846, 8.746, 6.181], [6.202, 2.205, 7.44], [6.778, 5.261, 6.642], [8.389, 8.464, 11.886], [9.443, 6.507, 6.796], [10.265, 0.899, 10.167], [6.193, 1.248, 12.001], [1.699, 2.822, 7.632], [9.465, 6.393, 8.428], [7.808, 2.2, 5.39], [1.658, 6.386, 10.866], [5.843, 6.045, 10.328], [3.26, 8.761, 5.958], [0.044, 6.246, 10.835], [5.09, 1.649, 5.125], [9.194, 1.832, 6.166], [2.669, 2.169, 9.862], [5.302, 8.377, 12.511], [9.324, 9.931, 8.319], [8.231, 5.15, 10.459], [3.969, 6.852, 8.824], [2.619, 8.9, 7.435], [6.53, 4.688, 8.142], [2.228, 6.483, 12.344], [7.137, 1.952, 10.956], [3.077, 2.262, 8.268], [6.088, 8.315, 7.087], [6.265, 6.781, 6.597], [9.19, 6.386, 10.015], [1.538, -0.151, 12.011], [3.602, 1.123, 5.61], [2.982, 3.348, 12.118], [8.343, 5.433, 6.297], [1.749, 6.509, 7.798], [4.468, 9.535, 13.264], [6.877, 8.89, 12.325], [5.746, 3.326, 8.519], [9.107, 0.864, 9.036], [5.177, 7.386, 9.748], [5.972, 8.356, 8.72], [3.092, 10.142, 5.107], [4.138, 3.494, 8.368], [0.418, 6.755, 15.033], [0.262, 7.243, 21.692], [0.311, 8.994, 23.647], [4.523, 2.323, 14.199], [1.677, 8.992, 22.172], [9.826, 4.083, 13.344], [4.139, 4.245, 19.078], [6.926, 1.986, 22.191], [0.562, 7.267, 19.552], [5.514, 0.24, 21.702], [8.009, 0.164, 19.543], [1.532, 2.161, 20.016], [9.518, 3.737, 23.283], [6.955, 8.948, 20.076], [8.37, 8.99, 23.712], [5.191, 2.177, 16.103], [5.087, 2.108, 18.188], [8.037, 3.736, 21.904], [9.652, 3.83, 16.542], [6.926, 5.487, 22.19], [3.112, 8.99, 23.707], [8.372, 5.49, 23.712], [1.677, 1.992, 22.17], [4.292, 8.576, 17.182], [9.068, 7.64, 14.917], [1.865, 9.48, 15.806], [1.732, 3.86, 15.209], [6.929, 8.988, 22.186], [5.614, 0.23, 15.689], [2.617, 0.523, 18.51], [5.556, 1.986, 23.663], [5.51, 3.735, 21.704], [1.676, 5.492, 22.172], [2.792, 7.243, 21.888], [1.706, 8.998, 19.932], [8.04, 7.238, 21.899], [9.516, 7.239, 23.282], [6.026, 3.559, 19.515], [1.239, 5.507, 20.033], [5.512, 7.231, 21.704], [8.37, 1.986, 23.716], [9.518, 0.239, 23.281], [5.556, 5.484, 23.663], [2.526, 9.181, 17.783], [0.26, 3.741, 21.691], [3.07, 2.514, 18.654], [7.344, 8.728, 15.171], [9.555, 1.481, 19.15], [0.313, 1.992, 23.648], [10.46, 4.813, 15.058], [7.525, 3.921, 18.224], [4.259, 3.74, 23.284], [5.555, 8.988, 23.653], [7.546, 7.152, 19.419], [9.346, 6.469, 18.897], [2.794, 0.24, 21.886], [6.988, 1.909, 20.115], [4.259, 7.239, 23.284], [6.757, 5.476, 20.081], [8.436, 5.792, 15.367], [0.607, 0.27, 19.52], [2.79, 3.744, 21.888], [0.312, 5.49, 23.649], [6.232, 9.084, 16.782], [0.265, 0.246, 21.69], [4.26, 0.239, 23.283], [9.574, 9.325, 19.717], [7.389, -0.23, 17.739], [8.043, 0.238, 21.896], [7.631, 4.16, 16.31], [3.113, 1.991, 23.699], [3.113, 5.493, 23.704], [3.136, 2.426, 16.521], [10.135, 3.826, 19.221], [2.109, 3.34, 16.39], [8.391, 2.761, 11.538], [4.339, 4.718, 13.755], [6.574, 7.226, 17.705], [0.435, 9.892, 17.542], [4.093, 6.074, 17.51], [7.237, 2.369, 15.476], [3.649, 1.081, 12.519], [9.249, 9.836, 11.96], [7.321, 0.463, 14.163], [0.502, 3.322, 11.069], [2.599, 7.847, 14.178], [3.434, 6.179, 15.399], [5.53, 4.292, 16.1], [9.986, 9.438, 15.35], [1.643, 3.698, 17.65], [0.527, 9.656, 16.193], [1.927, 7.271, 18.0]]}, "run_times": ["melt and quench of 2 cells with the learned potential PET-MAD, 64 runs (164 atoms): 2,073 to 5,187 s each on 4 vCPUs (AMD EPYC, Intel Xeon).", "r²SCAN relaxation, 127 runs (164 atoms): 141 to 1,256 s each on 16 vCPUs (AMD EPYC, Intel Xeon).", "HSE06 single point, 4 runs (164 atoms): 614 to 1,033 s each on 16 vCPUs (Intel Xeon)."]}